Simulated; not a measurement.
{"formula": "CsGdMnTe3", "space_group": "Cmcm", "property": "Mössbauer parameters", "of": {"nucleus": "155Gd"}, "method": {"name": "r²SCAN+rVV10", "program": "dft", "known_error": "In our tests its isomer shifts missed 17 measured ones by 0.02 mm/s on average, of a range of 0.7."}, "notes": ["The parameters are for atoms at rest. Velocities are for the γ ray of 86.5 keV. The coupling is eQVzz, for the ground level's tabulated quadrupole moment Q of +1270 mb (Stone, IAEA, INDC(NDS)-0833, 2021).", "The isomer shift is against a source in SmPd₃, from the density at the nucleus by a straight line that is fitted to the measured shifts of 17 sites. Thirteen of those sites are in closely related silicides, and none is in an oxide. In our tests on three metals, Vzz was 0.4 to 1.6 times the measured one.", "Spin–orbit coupling is left out, which can move the gradients at and beside Gd and Te. In our tests it moved some heavy elements' by next to nothing, and Bi's in Bi₂Se₃ by over half.", "The gradients are those of the magnetic state, whose order, uneven filling of the orbitals or slight distortion can give a site a gradient or an asymmetry that the structure's symmetry forbids.", "The remaining notes are on the crystal's structure and ground state.", "Without a U, the gap in r²SCAN+rVV10 of a compound with moments on an open d shell can be several times too narrow.", "With spin–orbit coupling a gap in r²SCAN+rVV10 is usually too narrow, so it needn't be nearer the real one than the gap without.", "r²SCAN+rVV10 can choose the wrong magnetic order, or give one to a crystal that really has none."], "caution": "The crystal's structure or ground state is in some doubt; see the notes after the results.", "structure": {"cell": {"a": 4.459, "b": 16.682, "c": 11.789}, "sites": [["Cs", "4c", 0, 0.2568, 0.25], ["Gd", "4a", 0, 0, 0], ["Mn", "4c", 0, 0.5399, 0.25], ["Te", "4c", 0, 0.942, 0.25], ["Te", "8f", 0, 0.3754, 0.5555]], "relaxed_in": "r²SCAN+rVV10", "starting_structure": "a calculated one from the Open Quantum Materials Database"}, "values": {"sites": {"Gd": {"isomer_shift_mm_per_s": 0.54, "quadrupole_coupling_mm_per_s": 2.14, "Vzz_1e21_V_per_m2": 4.85, "asymmetry": 0.06, "Vzz_axis": "towards a neighbouring Te"}}}, "ground_state": {"method": "r²SCAN+rVV10", "program": "dft", "energy_above_hull_meV_per_atom": 0, "magnetic_order": "antiferromagnetic"}, "notes_on_the_results": {"notes": ["No hyperfine field is given, since in our tests at Eu and Gd its contact part was 3 to 8 times the whole measured field.", "The remaining notes are on the crystal's structure and ground state.", "In its magnetic order, a distortion shifts atoms by up to 0.01 Å, which is averaged out in the structure that is given.", "The ground state's band edges weren't searched for again with spin–orbit coupling, so its gap with that may be too wide."]}, "run_times": {"this_property": ["r²SCAN+rVV10 single point with electric field gradients (24 atoms, 48 k-points, spin-polarised): 3.3 min on 16 vCPUs (AMD EPYC)."]}}